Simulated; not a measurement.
{"formula": "ScNiP", "space_group": "Pnma", "property": "optical response and colour of a metal", "method": {"name": "r²SCAN", "program": "dft", "known_error": "In our tests on 21 metals, its reflectance near 633 nm missed the measured one by 4 percentage points in the median, but by 19 to 28 in copper, TiN and AuAl₂, and in an earlier test by 38 in VN."}, "notes": ["The spectrum is that of independent particles, without local fields or spin–orbit coupling. The free electrons' damping isn't calculated, but taken as 0.1 eV. The transitions between bands are smeared by 0.1 eV, and their lifetimes, which would smooth peaks and dips, are left out.", "A reflectance is a flat surface's at normal incidence, and the colour is that of its mirror reflection in daylight. They and ε are means over polarisations. The film is free-standing and has that mean ε, and the sunlight is AM1.5G. The sphere is far smaller than the wavelength, and a value for a range is a mean over photon energy."], "caution": "Some of these results are doubtful; see the notes after them.", "values": {"unscreened_plasma_energy_of_free_electrons_eV": null, "polarisation_of_plasmon_and_onset": "none, as they are those of the mean ε", "lowest_plasmon_eV": null, "interband_onset_eV": null, "reflectance_percent": {"450 nm": 47, "550 nm": 49, "633 nm": 52, "650 nm": 52}, "permittivity_at_633_nm": {"ε1": 10, "ε2": 22}, "interband_ε2": {"0.5 eV": 22, "0.75 eV": 17, "1 eV": 22, "1.25 eV": 23, "1.5 eV": 24, "2 eV": 23, "3 eV": 14, "5 eV": 9.0}, "colour_CIELAB": {"L*": 75, "a*": 2, "b*": 3, "C*": 3}, "sunlight_absorbed_by_an_opaque_piece_percent": 50, "daylight_through_a_10_nm_film_percent": 23, "width_of_hyperbolic_range_eV": 0.0, "absorption_of_a_small_sphere_in_water_um2_per_um3": {"400 to 700 nm": 13, "700 to 1350 nm": 3.4}, "mean_interband_ε2_from_800_to_2500_nm": 21}, "structure": {"cell": {"a": 6.326, "b": 3.73, "c": 7.034}, "sites": [["Sc", "4c", 0.0198, 0.25, 0.1857], ["Ni", "4c", 0.1401, 0.25, 0.5608], ["P", "4c", 0.2668, 0.25, 0.8825]], "relaxed_in": "r²SCAN", "starting_structure": "a calculated one from the Materials Project"}, "ground_state": {"method": "r²SCAN", "program": "dft", "energy_above_hull_meV_per_atom": 0, "magnetic_order": "none"}, "notes_on_the_results": {"notes": ["In this method it is a semimetal, whose few free carriers depend on how the Fermi level is smeared. Their plasma energy comes out about 0.8 eV (0.6 along a, 1.1 along b and 0.7 along c), which is too rough to count as a value, and the plasmon gets none either.", "Up to 8 eV, the mean ε₂ of the transitions between bands has local peaks of 22 at 0.5 eV and 25 at 1.2 eV. It is already over 1 at 0.3 eV, the lowest energy that is looked at, so no onset is given.", "At 633 nm, by axis, ε is −0.11 + 14i along a, 15 + 21i along b and 15 + 32i along c. Depending on the polarisation, it reflects 48% along a, 50% along b and 57% along c, a contrast of 8 points by the unrounded values.", "The absorption of a small sphere of it in water has no strong, clear peak between 0.5 and 5 eV, but rises to 43 μm² per μm³ by 5 eV. The sphere's plasmon needs ε₁ near −3.5 and a small ε₂.", "From 2.86 eV to 3.57 eV, ε₁ is negative for one polarisation and positive for another, and that is the widest of several such stretches. But to count as hyperbolic it has to be larger in size than ε₂ in both, and no such range is 0.05 eV wide. Within that stretch it comes nearest at 2.96 eV, where ε is 4.1 + 14i along a, 1.9 + 13i along b and −1.6 + 15i along c.", "The remaining notes are on the crystal's structure and ground state.", "The ground state's bands, in r²SCAN, touch or overlap only slightly, and that functional can close a real gap."]}, "run_times": {"this_property": ["r²SCAN single point with independent-particle optics (12 atoms, 360 k-points, 92 empty bands): 26 min on 4 vCPUs (AMD EPYC)."]}}